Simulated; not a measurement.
{"reaction": "[TaOCl(OH)₃(H₂O)]⁻ + Cl⁻ + H⁺ ⇌ [TaCl₂(OH)₄]⁻ + H₂O", "what": "Exchange of hydroxide, oxide or water for Cl⁻, and a proton, to give Ta(V) with 2 × chloride, at a net charge of −1", "ligand": {"name": "chloride", "as_a_neutral_molecule": "HCl", "SMILES_without_its_movable_protons,_and_with_its_donors_numbered": "[Cl-:1]"}, "about": "An equilibrium in water at 25 °C and infinite dilution, of the sort that decides what wet etches, cleans and polishes dissolve and keep in solution. A complex here has one central atom, and is given in its lowest form found, with whatever number of bound waters that has. Ions and ligands are crossed to fill series, so many of these species would really precipitate, polymerise or react further, or form too slowly to be seen, and none of that is considered.", "series": ["Exchange of hydroxide, oxide or water for Cl⁻, and a proton, to give M(V) with 2 × chloride, at a net charge of −1", "Exchange of hydroxide, oxide or water for L, with a charge of −1, and a proton, to give Ta(V) with 2 × L, at a net charge of −1", "Exchange of hydroxide, oxide or water for Cl⁻, and a proton, to give Ta(V) with n × chloride, at a net charge of −1", "Exchange of hydroxide, oxide or water for Cl⁻, and a proton, to give Ta(V) with 2 × chloride, at a net charge of q"], "method": {"solvent": "There are two models of the water, both inside a continuum. The fuller one gives each solute 12 explicit outer waters, beyond any that are bound to its centre. The other has no outer waters. The continuum has no hydrogen bonds, and hydrates small or highly charged ions too weakly, so without outer waters a reaction that neutralises charge is often too favourable by many powers of ten.", "structures": "The learned potential OrbMol-v2, with a cheap continuum and corrections from DFT, searched the number of bound waters, the donors, the protons' places, the shape and the conformation. The lowest forms were then relaxed in B3LYP-D4 by PySCF, in C-PCM water with SMD's radii, with def2-SVP on H to F, def2-TZVP on heavier atoms (less the main groups' f functions), and diffuse functions on N, chalcogens and halogens. They were ranked by their free energy in ωB97M-V, the main method, less 8 kJ/mol for each bound water, which is our estimate of its gain from outer waters. The lowest was given outer waters, as were any close second and any likely form with one or two more bound waters, which may last only among outer ones. The lowest of those was then taken, by that method and the potential's vibrations, or by DFT's own where those were in doubt. It's used in every method. The model with no outer waters uses the form from which that cluster was begun, which needn't be its own lowest. Except under its clusters, a species is described below as it is with no outer waters.", "outer_waters": "The learned potential searched about 250 arrangements of the outer waters on that form, and B3LYP-D4 relaxed the whole of the likeliest cluster in which the solute keeps its protons and ligands. Its vibrations are from one-sided differences of DFT's forces, less the potential's estimate of their anharmonic error. A solute X has the chemical potential of X(H₂O)₁₂, less that of (H₂O)₁₂ at a twelfth of the liquid's concentration. One minimum so stands for the liquid's many arrangements. Bound waters may come off as it relaxes, which leaves more than 12 outer ones, and those further ones are subtracted at water's own chemical potential. The solute's conformation isn't searched again among the waters, so it may keep an inner hydrogen bond that they would really open. A free ligand, or an ion with only water's ligands, usually has the mean of two or three independent searches. Any CCSD(T) value with outer waters is ωB97M-V's, plus what CCSD(T) changes in the reaction without them, in which each proton is for this counted as H₃O⁺ less H₂O. There is none if a species has another form among the waters.", "free_energies": "All methods share the terms for nuclear motion: a rigid rotor with B3LYP-D4's unscaled harmonic vibrations, from differences of its forces, with Grimme's free-rotor entropy for modes under about 100 cm⁻¹. Small imaginary wavenumbers, which waters' nearly free turns often give, count as real. The terms include the spin's multiplicity and the symmetry number, which for a complex and its clusters is that of its donors on the nearest ideal polyhedron, halved if it's chiral and its ligand isn't. A linear complex has the whole molecule's, if that is larger. Other forms, conformers and orbital degeneracy aren't counted. Solutes are at 1 mol/L, and water is the pure liquid.", "stand_ins": "So it searched again, with a closed-shell element standing in for the centre, for the forms and outer waters of [TaOCl(OH)₃(H₂O)]⁻, and for the forms and outer waters of [TaCl₂(OH)₄]⁻. DFT relaxed both results with the real element, and the second was taken if it was clearly lower or a new form.", "energies": "Final energies are single points by PySCF, in the def2-TZVPD basis with density fitting, in SMD's continuum of water at 25 °C, with SMD18's radii for Br and I and at least 2 Å for each metal. Elements past Kr have def2's scalar-relativistic core potentials, and there is no other relativity, no spin–orbit coupling and no counterpoise correction. The second continuum is C-PCM, with 1.2 times the van der Waals radii (1.32 Å for H, and at least 2.4 Å for metals) and no surface tensions. The values in a vacuum are on the same structures. There most ions with two or more negative charges don't bind their last electrons, which only the basis holds in. CCSD(T) is a composite estimate of its basis limit in a vacuum, with ωB97M-V's solvation energy added: Hartree–Fock in quadruple zeta, MP2's correlation extrapolated from triple and quadruple zeta (both by PySCF), and Psi4's DLPNO-CCSD(T) less its local MP2 in triple zeta, with its normal cut-offs, but for a tight one on pairs and looser ones on triples. The bases are jun-cc-pV(n+d)Z for H, B to F and Al to Cl, cc-pwCVnZ for the d block, and aug-cc-pwCVnZ less its highest diffuse shell for the heavier p block, with core potentials from Cu on. The d block's outer cores and the heavier p block's d shells are correlated, and other cores are frozen. On 14 small reactions of ours, the local approximation was 0.014 eV (0.6% of their mean size) from canonical CCSD(T) on average, and at most 0.04 eV (3%), and bound every complex a little too weakly. The local approximation can err more for a metal's oxo ions than for other species. On seven such reactions it was within 0.04 eV of canonical CCSD(T) for four, and off by 1.0, 2.2 and 2.3 powers of ten for the rest, the last being for HMnO₄'s pKa with no outer waters, which it puts at −2.0 against the canonical −4.3 (about 50% off).", "water": "With outer waters, a water molecule's chemical potential is the step from (H₂O)₁₂ to (H₂O)₁₃, by the means of about 16 searches of each. Without them, it's that of one molecule in the continuum, at 55.34 mol/L.", "protons": "With outer waters, the proton's chemical potential is calculated, as the step from (H₂O)₁₂ to H⁺(H₂O)₁₂. Without them it isn't calculated: its hydration free energy is −1112.5 kJ/mol, which Tissandier and colleagues derived from measurements (as given by Kelly, Cramer and Truhlar, J. Phys. Chem. B 111, 408).", "properties": "Charges, spins and Wiberg's bond orders are of ωB97M-V's orbitals in SMD, in intrinsic atomic orbitals that are built on the free atoms' Hartree–Fock orbitals. The frontier levels are that calculation's too, where the lowest empty one is often a diffuse state, and the dipole is about the centre of mass.", "tests": "Of 464 species that were searched again with twice the starts, 13 came out over 14 kJ/mol lower with outer waters, which is 2.5 powers of ten in a constant, and 13 as much higher. The largest fall was 25 kJ/mol. Of 925 searches of outer waters on ions that had several, 1 ended over 25 kJ/mol above their middle one, or the lower of two. Such a stray is left out, but wouldn't be noticed in a complex with a ligand, which nearly always has only one. In 189 reactions with no outer waters, ωB97M-V/def2-QZVPPD was 2.9 kJ/mol from the main method on average (4.2% of their free energies' mean size). In 189 reactions with no outer waters, ωB97M-V by Psi4 was 0.9 kJ/mol from the main method on average (1.3% of their free energies' mean size).", "runs": "The runs below include those on rival forms, whose warnings needn't apply to the forms that are used."}, "results": [{"model": "with 12 outer waters", "equation": "[TaOCl(OH)₃(H₂O)]⁻ + Cl⁻ + H⁺ ⇌ [TaCl₂(OH)₄]⁻ + H₂O", "known_error": "We found too few measured constants of this sort to check it. As a rough guide, this is the check of our binding constants. Against 553 binding constants that were measured, or follow from measured constants, ωB97M-V's values with 12 outer waters were 2.5 powers of ten off on average (50% of their mean size), with a mean error of +1.8.", "scatter": "Independent searches of one solute's outer waters scatter by about 6 kJ/mol, which here is a standard deviation of about 1.5 in the value.", "log₁₀ K of exchange": {"ωB97M-V": -1.9, "PBE0-D3(BJ)": -2.5, "r²SCAN-D4": -3.4, "CCSD(T)": -3.8}, "agreement": "The 4 methods agree in sign, and span 1.9, or 100% of ωB97M-V's value. They share the structures and the model of the water, whose errors aren't in that spread."}, {"model": "with no outer waters", "equation": "[TaOCl(OH)₃(H₂O)]⁻ + Cl⁻ + H⁺ ⇌ [TaCl₂(OH)₄]⁻ + H₂O", "known_error": "We found too few measured constants of this sort to check it. As a rough guide, this is the check of our binding constants. Against 553 binding constants that were measured, or follow from measured constants, ωB97M-V's values with no outer waters were 9.3 powers of ten off on average (185% of their mean size), with a mean error of +9.3.", "log₁₀ K of exchange": {"ωB97M-V": 6.4, "PBE0-D3(BJ)": 9.9, "r²SCAN-D4": 8.8, "LC-ωPBE-D3(BJ)": 10.3, "CCSD(T)": 6.2}, "agreement": "The 5 methods agree in sign, and span 4.1, or 64% of ωB97M-V's value. They share the structures and the model of the water, whose errors aren't in that spread.", "in_another_continuum": {"ωB97M-V in C-PCM": 4.6}}], "free_energy's_parts_kJ_per_mol": {"ωB97M-V energy in a vacuum": -1495.3, "ωB97M-V SMD solvation": 304.8, "the protons' cited hydration": 1112.5, "B3LYP-D4 nuclear motion, with spin and symmetry": 41.2, "total with no outer waters": -36.7, "ωB97M-V change to the model with outer waters": 47.7, "total with 12 outer waters": 11.0}, "species": [{"species": "[TaOCl(OH)₃(H₂O)]⁻", "spin": "singlet", "coordination_number": 6, "shape": "distorted octahedral", "opposite_each_other": ["Cl and O", "H₂O and OH", "OH and OH"], "bonds_to_the_centre": [{"donor": "Cl", "B3LYP-D4_lengths_Å": [2.754], "ωB97M-V_bond_orders": [0.31]}, {"donor": "O", "B3LYP-D4_lengths_Å": [1.773], "ωB97M-V_bond_orders": [1.68]}, {"donor": "OH", "B3LYP-D4_lengths_Å": [1.964, 1.99, 1.99], "ωB97M-V_bond_orders": [0.83, 0.76, 0.76]}, {"donor": "H₂O", "B3LYP-D4_lengths_Å": [2.288], "ωB97M-V_bond_orders": [0.29]}], "ωB97M-V_charges_e": {"Ta": 1.82, "Cl": -0.74, "OH, on average": -0.48, "H₂O": 0.18, "O": -0.81}, "most_positive_proton": {"on": "O", "ωB97M-V_charge_e": 0.439, "B3LYP-D4_bond_length_Å": 0.972}, "ωB97M-V_levels_eV": {"highest filled": -9.734, "lowest empty": 0.727}, "ωB97M-V_dipole_D": 8.04, "ωB97M-V_SMD_solvation_energy_kJ_per_mol": -312.8, "CCSD_T1_diagnostic": 0.0185, "B3LYP-D4_zero_point_energy_kJ_per_mol": 174.8, "symmetry_number": 1, "searched": {"relaxations by the learned potential": 528, "constitutions ranked by DFT": 23, "forms that DFT began to relax": 14}, "other_forms": [{"form": "[TaCl(OH)₅]⁻", "spin": "singlet", "shape": "octahedral", "donors": {"Cl": 1, "OH": 5}, "free_energy_above_it_with_no_outer_waters_kJ_per_mol": {"ωB97M-V": -0.3, "PBE0-D3(BJ)": 0.6, "r²SCAN-D4": -2.0, "LC-ωPBE-D3(BJ)": -2.8}}, {"form": "[TaOCl(OH)₃]⁻", "spin": "singlet", "shape": "square pyramidal", "donors": {"Cl": 1, "OH": 3, "O": 1}, "free_energy_above_it_with_no_outer_waters_kJ_per_mol": {"ωB97M-V": 3.7, "PBE0-D3(BJ)": -3.2, "r²SCAN-D4": 3.1, "LC-ωPBE-D3(BJ)": -0.7}}], "forms_compared_with_outer_waters": {"about": "Each is from its own search, and as DFT left it. Their free energies are by ωB97M-V and the learned potential's vibrations, and are unsure by about 10 kJ/mol. ", "forms": [{"form": "[TaOCl(OH)₃(H₂O)]⁻", "spin": "singlet", "shape": "octahedral", "donors": {"Cl": 1, "OH": 3, "H₂O": 1, "O": 1}, "free_energy_kJ_per_mol": 0}, {"form": "[TaCl(OH)₅]⁻", "spin": "singlet", "shape": "octahedral", "donors": {"Cl": 1, "OH": 5}, "free_energy_kJ_per_mol": 8}]}, "its_clusters_with_outer_waters": [{"hydrogen_bonds_given_to_the_outer_waters": 5, "hydrogen_bonds_taken_from_them": 9, "ωB97M-V_charge_on_them_e": -0.16, "B3LYP-D4_bonds_to_the_centre_Å": {"Cl": [2.853], "O": [1.789], "OH": [1.936, 1.987, 2.003], "H₂O": [2.222]}, "ωB97M-V_chemical_potential_less_that_with_no_outer_waters_kJ_per_mol": -15.5}]}, {"species": "Cl⁻", "spin": "singlet", "ωB97M-V_most_negative_donor's_charge_e": -1.0, "ωB97M-V_levels_eV": {"highest filled": -8.9, "lowest empty": 2.17}, "ωB97M-V_dipole_D": 0.0, "ωB97M-V_SMD_solvation_energy_kJ_per_mol": -269.7, "CCSD_T1_diagnostic": 0.0066, "B3LYP-D4_zero_point_energy_kJ_per_mol": 0.0, "symmetry_number": 1, "its_clusters_with_outer_waters": [{"hydrogen_bonds_given_to_the_outer_waters": 0, "hydrogen_bonds_taken_from_them": 4, "ωB97M-V_charge_on_them_e": -0.25, "ωB97M-V_chemical_potential_less_that_with_no_outer_waters_kJ_per_mol": -32.2}, {"hydrogen_bonds_given_to_the_outer_waters": 0, "hydrogen_bonds_taken_from_them": 4, "ωB97M-V_charge_on_them_e": -0.27, "ωB97M-V_chemical_potential_less_that_with_no_outer_waters_kJ_per_mol": -30.5}, {"hydrogen_bonds_given_to_the_outer_waters": 0, "hydrogen_bonds_taken_from_them": 4, "ωB97M-V_charge_on_them_e": -0.26, "ωB97M-V_chemical_potential_less_that_with_no_outer_waters_kJ_per_mol": -31.9}]}, {"species": "[TaCl₂(OH)₄]⁻", "spin": "singlet", "coordination_number": 6, "shape": "octahedral", "opposite_each_other": ["Cl and OH", "Cl and OH", "OH and OH"], "bonds_to_the_centre": [{"donor": "Cl", "B3LYP-D4_lengths_Å": [2.542, 2.547], "ωB97M-V_bond_orders": [0.54, 0.54]}, {"donor": "OH", "B3LYP-D4_lengths_Å": [1.942, 1.944, 1.945, 1.95], "ωB97M-V_bond_orders": [0.88, 0.89, 0.89, 0.87]}], "ωB97M-V_charges_e": {"Ta": 1.82, "Cl, on average": -0.61, "OH, on average": -0.4}, "most_positive_proton": {"on": "O", "ωB97M-V_charge_e": 0.413, "B3LYP-D4_bond_length_Å": 0.97}, "ωB97M-V_levels_eV": {"highest filled": -9.822, "lowest empty": 0.7}, "ωB97M-V_dipole_D": 3.58, "ωB97M-V_SMD_solvation_energy_kJ_per_mol": -246.9, "CCSD_T1_diagnostic": 0.0178, "B3LYP-D4_zero_point_energy_kJ_per_mol": 138.4, "symmetry_number": 2, "searched": {"relaxations by the learned potential": 528, "constitutions ranked by DFT": 32, "forms that DFT began to relax": 14}, "other_forms": [{"form": "[TaOCl₂(OH)₂(H₂O)]⁻", "spin": "singlet", "shape": "octahedral", "donors": {"Cl": 2, "H₂O": 1, "OH": 2, "O": 1}, "free_energy_above_it_with_no_outer_waters_kJ_per_mol": {"ωB97M-V": 7.3, "PBE0-D3(BJ)": 5.9, "r²SCAN-D4": 8.0, "LC-ωPBE-D3(BJ)": 9.5}}, {"form": "[TaOCl₂(OH)₂]⁻", "spin": "singlet", "shape": "square pyramidal", "donors": {"Cl": 2, "OH": 2, "O": 1}, "free_energy_above_it_with_no_outer_waters_kJ_per_mol": {"ωB97M-V": 17.1, "PBE0-D3(BJ)": 9.1, "r²SCAN-D4": 16.9, "LC-ωPBE-D3(BJ)": 15.8}}], "B3LYP-D4_harmonic_wavenumbers_cm⁻¹": "99 108 118 137 166 167 203 221 246 248 257 286 322 342 369 460 474 506 584 590 640 655 681 3791 3804 3832 3835", "B3LYP-D4_atoms_Å": "Ta 0.000 0.000 0.000; Cl 0.523 1.212 2.173; Cl -2.027 -1.018 1.159; O 1.600 0.879 -0.664; O -1.281 1.395 -0.441; O -0.322 -0.859 -1.714; O 0.873 -1.585 0.725; H 2.156 1.452 -0.115; H -2.206 1.482 -0.172; H 0.119 -1.699 -1.915; H 0.487 -2.269 1.291", "forms_compared_with_outer_waters": {"about": "Each is from its own search, and as DFT left it. Their free energies are by ωB97M-V and the learned potential's vibrations, and are unsure by about 10 kJ/mol. ", "forms": [{"form": "[TaCl₂(OH)₄]⁻", "spin": "singlet", "shape": "octahedral", "donors": {"Cl": 2, "OH": 4}, "free_energy_kJ_per_mol": 0}, {"form": "[TaOCl₂(OH)₂(H₂O)]⁻", "spin": "singlet", "shape": "octahedral", "donors": {"Cl": 2, "H₂O": 1, "OH": 2, "O": 1}, "free_energy_kJ_per_mol": 14}]}, "its_clusters_with_outer_waters": [{"hydrogen_bonds_given_to_the_outer_waters": 4, "hydrogen_bonds_taken_from_them": 8, "ωB97M-V_charge_on_them_e": -0.05, "B3LYP-D4_bonds_to_the_centre_Å": {"Cl": [2.541, 2.734], "OH": [1.884, 1.925, 1.931, 1.976]}, "ωB97M-V_chemical_potential_less_that_with_no_outer_waters_kJ_per_mol": -1.3}], "the_first_cluster's_B3LYP-D4_atoms_Å": "Ta 0.000 0.000 0.000; Cl -0.250 0.069 2.721; Cl -2.228 -1.222 0.022; O 1.671 0.896 0.368; O -1.119 1.564 0.087; O 0.236 -0.027 -1.869; O 0.701 -1.811 0.366; H 1.889 1.448 1.157; H -2.007 1.777 0.493; H 1.007 -0.475 -2.351; H 0.203 -2.550 0.800; O 1.924 2.406 2.634; H 1.363 1.792 3.146; H 2.739 2.519 3.147; O -2.240 4.555 2.324; H -2.124 4.484 3.283; H -1.346 4.367 1.941; O 3.885 -0.253 -0.891; H 3.895 -1.034 -0.296; H 3.160 0.286 -0.503; O -0.766 -3.808 1.487; H -1.593 -3.384 1.201; H -0.674 -3.561 2.438; O 0.094 3.896 1.049; H 0.783 3.549 1.650; H -0.268 3.086 0.622; O 2.305 -1.194 -2.972; H 2.067 -2.109 -2.683; H 2.961 -0.887 -2.298; O -3.415 2.278 1.243; H -3.510 1.625 1.975; H -3.087 3.100 1.678; O 3.314 -2.371 0.865; H 2.353 -2.145 0.761; H 3.510 -2.273 1.809; O 3.517 -4.718 -0.533; H 3.554 -3.914 0.040; H 4.330 -4.689 -1.059; O 1.352 -3.511 -1.846; H 2.100 -4.022 -1.460; H 1.056 -2.935 -1.108; O -0.365 -2.840 4.037; H 0.507 -3.099 4.374; H -0.244 -1.922 3.712; O -3.401 0.327 3.229; H -2.436 0.183 3.130; H -3.504 0.688 4.123"}], "run_times": ["a search by a learned potential (OrbMol-v2, with a cheap continuum), with single points by B3LYP-D4 in C-PCM water in PySCF, 3 runs (3 to 17 atoms): 18 to 148 s each on 8 vCPUs (AMD EPYC, Intel Xeon).", "relaxation of the likeliest forms by B3LYP-D4 in C-PCM water, in PySCF, 8 runs (11 to 15 atoms): 43 to 348 s each on 8 vCPUs (AMD EPYC).", "a search by a learned potential (OrbMol-v2, with a cheap continuum), with single points and forces by B3LYP-D4 in C-PCM water in PySCF, 2 runs (15 to 17 atoms): 170 to 178 s each on 8 vCPUs (AMD EPYC, Intel Xeon).", "a search by a learned potential (OrbMol-v2, with a cheap continuum and a closed-shell stand-in for the centre), with single points by B3LYP-D4 in C-PCM water in PySCF, 2 runs (12 to 14 atoms): 67 to 82 s each on 8 vCPUs (AMD EPYC).", "a search by a learned potential (OrbMol-v2, with a cheap continuum and a closed-shell stand-in for the centre), with single points and forces by B3LYP-D4 in C-PCM water in PySCF, 2 runs (14 to 15 atoms): 131 to 138 s each on 8 vCPUs (AMD EPYC, Intel Xeon).", "relaxation of the likeliest forms by B3LYP-D4 in C-PCM water, in PySCF (3 atoms): 17 s on 4 vCPUs (AMD EPYC).", "vibrations by B3LYP-D4 in C-PCM water, in PySCF, 3 runs (3 to 9 atoms): 5 to 174 s each on 4 vCPUs (AMD EPYC).", "def2-TZVPD single points in PySCF, in four functionals in SMD water, and in ωB97M-V also in C-PCM and a vacuum, 13 runs (1 to 12 atoms): 9 to 285 s each on 4 vCPUs (AMD EPYC).", "vibrations by B3LYP-D4 in C-PCM water, in PySCF, 4 runs (11 to 12 atoms): 102 to 144 s each on 16 vCPUs (AMD EPYC, Intel Xeon).", "a search for forms with more bound waters by a learned potential (OrbMol-v2, with a cheap continuum), with single points by B3LYP-D4 in C-PCM water in PySCF, 2 runs (14 to 15 atoms): 28 to 35 s each on 8 vCPUs (AMD EPYC, Intel Xeon).", "a search of outer waters by a learned potential (OrbMol-v2, with a cheap continuum), 7 runs (37 to 48 atoms): 419 to 1,101 s each on 32 vCPUs (AMD EPYC, Intel Xeon).", "relaxation with outer waters by B3LYP-D4 in C-PCM water, in PySCF, 11 runs (37 to 48 atoms): 310 to 1,228 s each on 16 vCPUs (AMD EPYC, Intel Xeon).", "a search of outer waters by a learned potential (OrbMol-v2, with a cheap continuum), with a closed-shell stand-in for the centre, 4 runs (47 to 48 atoms): 966 to 1,081 s each on 32 vCPUs (AMD EPYC).", "def2-TZVPD single points in PySCF, in three functionals in SMD water, 4 runs (47 to 48 atoms): 814 to 1,040 s each on 16 vCPUs (AMD EPYC, Intel Xeon).", "vibrations with outer waters by B3LYP-D4 in C-PCM water, in PySCF, 7 runs (37 to 48 atoms): 642 to 2,130 s each on 32 vCPUs (AMD EPYC, Intel Xeon).", "single point by B3LYP-D4 in C-PCM water, in PySCF (1 atoms): 11 s on 4 vCPUs (AMD EPYC).", "def2-TZVPD single points in PySCF, in three functionals in SMD water, 3 runs (37 atoms): 535 to 639 s each on 8 vCPUs (AMD EPYC, Intel Xeon)."]}